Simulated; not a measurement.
{"formula": "Ba11In6O3", "space_group": "I4/mcm", "property": "orbital make-up of the electronic states", "method": {"name": "r²SCAN, with Löwdin's projections of the states", "program": "our DFT code", "known_error": "In our tests on 61 crystals, our DFT code and VASP agreed within 0.05 eV on a centre and 1 point on a share nine times in ten, but another choice of orbitals often changes a share by 10 to 60% of itself, and typically moves a centre by 0.1 eV, or by 0.3 for an early metal's d and 0.7 for a metal's p."}, "notes": ["Our DFT code projects the states on free atoms' orbitals, made orthogonal by Löwdin's method, and our own script averages over energy, so counts and shares are approximate.", "A shell's centre is the mean energy of the middle 80% of its filled states, over all its element's atoms, and its marks are the means around their 10% and 90% points. Its count includes its share of the bonds, so a formally empty shell has one too.", "What a shell has below the lowest energy that is counted, as in the 2s bands of N, O and F, is left out, so its count can be short.", "Energies are from the Fermi level, and states are counted down to −12 eV, or −17 for Ba 5p and In 5s. A shell may have gaps between its marks, so its centre is a mean and needn't be a level. Weight in a distant band can pull a mark far out, and the centre too.", "Densities of states are of both spins, and are converged to about 5%, except beside narrow peaks and in dips. Those at the Fermi level are averaged over about 0.1 eV, so beside a steep edge they take in its tail.", "The rest of the states lies in shells that aren't named, such as most elements' outer s, or in no orbital, as between the atoms. Most metals' empty p shells aren't projected on, so their neighbours' counts and shares take in part of that weight.", "The empty d shell of Ba is projected on for the shares, and not for the counts.", "The d shell of Ba is wide enough to take in part of the neighbours' states, so its weight at the Fermi level can be too high.", "These states are calculated without spin–orbit coupling, which would split Ba 5p and In 5p."], "structure": {"cell": {"a": 15.485, "c": 11.207}, "sites": [["Ba", "4c", 0, 0, 0], ["Ba", "8h", 0.2305, 0.7305, 0], ["Ba", "16i", 0.1261, 0.1261, 0.25], ["Ba", "16l", 0.1257, 0.6257, 0.2967], ["In", "8h", 0.0655, 0.5655, 0], ["In", "16k", 0.0007, 0.7571, 0], ["O", "4a", 0, 0, 0.25], ["O", "8e", 0.25, 0.25, 0.25]], "relaxed_in": "r²SCAN", "starting_structure": "a calculated one from the Materials Project"}, "values": {"filled_shells": {"Ba 5p": {"electrons_per_atom": 5.9, "centre_eV": -14.02, "lower_mark_eV": -14.5, "upper_mark_eV": -13.7}, "In 5s": {"electrons_per_atom": 1.5, "centre_eV": -4.94, "lower_mark_eV": -6.5, "upper_mark_eV": -3.1}, "In 5p": {"electrons_per_atom": 2.9, "centre_eV": -0.86, "lower_mark_eV": -3.1, "upper_mark_eV": -0.2}, "O 2p": {"electrons_per_atom": 5.3, "centre_eV": -3.54, "lower_mark_eV": -4.0, "upper_mark_eV": -3.0}}, "states_at_the_fermi_level_per_eV_per_atom": 0.66, "mean_states_per_eV_per_atom_in_ranges_from_the_fermi_level": {"−1.5 to 0 eV": 0.69, "−0.3 to 0 eV": 0.78, "0 to 0.3 eV": 0.33, "0 to 1.5 eV": 0.5}, "shares_at_the_fermi_level_percent": {"In 5p": 50, "Ba 5d": 41, "In 5s": 1, "the rest": 7}, "states_at_the_fermi_level_per_eV_per_atom_of_its_element": {"Ba 5d": 0.49, "In 5s": 0.023, "In 5p": 1.1, "O 2p": 0.011}}, "ground_state": {"method": "r²SCAN", "program": "our DFT code", "energy_above_hull_meV_per_atom": 0, "magnetic_order": "none"}, "notes_on_the_results": {"notes": ["Within 1.5 eV of the Fermi level the density of states, per eV and atom and averaged over about 0.1 eV, is highest (0.98) at the upper end of that range. Within 1.5 eV of the Fermi level it is lowest (0.040) at +0.35 eV."]}, "run_times": {"this_property": ["Our DFT code, r²SCAN single point with density of states, 2 runs (40 atoms, 4×4×4 k-mesh, 8×8×8 k-mesh for the density of states): 5.3 to 7.5 min each on 16 vCPUs.", "Of these, the runs added for the analysis of the shells used 84 vCPU-minutes.", "Of these, the runs added for the analysis of the Fermi level used 2.0 vCPU-hours."]}}